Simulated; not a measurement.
{"formula": "Mg17Al11Sn", "space_group": "Cm", "property": "orbital make-up of the electronic states", "method": {"name": "r²SCAN, with Löwdin's projections of the states", "program": "our DFT code", "known_error": "In our tests on 61 crystals, our DFT code and VASP agreed within 0.05 eV on a centre and 1 point on a share nine times in ten, but another choice of orbitals often changes a share by 10 to 60% of itself, and typically moves a centre by 0.1 eV, or by 0.3 for an early metal's d and 0.7 for a metal's p."}, "notes": ["Our DFT code projects the states on free atoms' orbitals, made orthogonal by Löwdin's method, and our own script averages over energy, so counts and shares are approximate.", "A shell's centre is the mean energy of the middle 80% of its filled states, over all its element's atoms, and its marks are the means around their 10% and 90% points. Its count includes its share of the bonds, so a formally empty shell has one too.", "Energies are from the Fermi level, and states are counted down to −17 eV. A shell may have gaps between its marks, so its centre is a mean and needn't be a level. Weight in a distant band can pull a mark far out, and the centre too.", "Densities of states are of both spins, and are converged to about 5%, except beside narrow peaks and in dips. Those at the Fermi level are averaged over about 0.1 eV, so beside a steep edge they take in its tail.", "These states are calculated without spin–orbit coupling, which would split Sn 5p."], "caution": "Some of these results are doubtful; see the notes after them.", "values": {"filled_shells": {"Al 3p": {"electrons_per_atom": 3.0, "centre_eV": -3.26, "lower_mark_eV": -6.6, "upper_mark_eV": -0.9}, "Sn 5s": {"electrons_per_atom": 1.6, "centre_eV": -7.78, "lower_mark_eV": -9.7, "upper_mark_eV": -2.2}, "Sn 5p": {"electrons_per_atom": 3.6, "centre_eV": -3.53, "lower_mark_eV": -6.5, "upper_mark_eV": -1.1}}, "states_at_the_fermi_level_per_eV_per_atom": 0.31, "mean_states_per_eV_per_atom_in_ranges_from_the_fermi_level": {"−1.5 to 0 eV": 0.34, "−0.3 to 0 eV": 0.32, "0 to 0.3 eV": 0.38, "0 to 1.5 eV": 0.42}, "shares_at_the_fermi_level_percent": {"Al 3p": 36, "Sn 5p": 3, "Sn 5s": 1, "the rest": 60}, "states_at_the_fermi_level_per_eV_per_atom_of_its_element": {"Al 3p": 0.3, "Sn 5s": 0.084, "Sn 5p": 0.28}}, "structure": {"cell": {"a": 10.534, "b": 14.852, "c": 9.106, "beta": 125.26}, "sites": [["Mg", "2a", 0, 0, 0], ["Mg", "2a", 0.0102, 0, 0.3486], ["Mg", "2a", 0.3116, 0, 0.0592], ["Mg", "2a", 0.3479, 0, 0.6854], ["Mg", "2a", 0.6077, 0, 0.6324], ["Mg", "4b", 0.0202, 0.3021, 0.6637], ["Mg", "4b", 0.0438, 0.3528, 0.3485], ["Mg", "4b", 0.2029, 0.1998, 0.0303], ["Mg", "4b", 0.3371, 0.325, 0.3515], ["Mg", "4b", 0.3475, 0.3416, 0.742], ["Mg", "4b", 0.4443, 0.1603, 0.9427], ["Al", "2a", 0.8291, 0, 0.546], ["Al", "4b", 0.0036, 0.1829, 0.162], ["Al", "4b", 0.1002, 0.0935, 0.713], ["Al", "4b", 0.1902, 0.1827, 0.5316], ["Al", "4b", 0.2338, 0.4059, 0.9761], ["Al", "4b", 0.2811, 0.0907, 0.3446], ["Sn", "2a", 0.6336, 0, 0.1696]], "relaxed_in": "r²SCAN", "starting_structure": "a calculated one from the Materials Project"}, "ground_state": {"method": "r²SCAN", "program": "our DFT code", "energy_above_hull_meV_per_atom": 28, "magnetic_order": "none"}, "notes_on_the_results": {"notes": ["Within 1.5 eV of the Fermi level the density of states, per eV and atom and averaged over about 0.1 eV, is highest (0.48) at +0.40 eV. Within 1.5 eV of the Fermi level it is lowest (0.23) at −0.70 eV.", "The rest of the states lies in shells that aren't named, such as most elements' outer s, or in no orbital, as between the atoms. At the Fermi level it is so large that the named shells are a poor description. Most metals' empty p shells aren't projected on, so their neighbours' counts and shares take in part of that weight."]}, "run_times": {"this_property": ["Our DFT code, r²SCAN single point with density of states (29 atoms, 5×5×5 k-mesh, 9×9×9 k-mesh for the density of states): 3.2 min on 16 vCPUs (AMD EPYC)."]}}